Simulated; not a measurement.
{"material": "monolayer ZrSe₃ on ZrSiSe", "family": "contacts to monolayer semiconductors", "design": {"channel": "ZrSe3", "contact": "ZrSiSe", "face": null}, "system": "monolayer ZrSe₃ on ZrSiSe", "channel": "ZrSe₃", "contact": "ZrSiSe", "contact_structure": "ZrSiS type", "contact_face": "(001)", "method": "One unstrained sheet on a slab of the contact, relaxed in r²SCAN+rVV10 by our DFT code, with 0.1 eV of Gaussian smearing, from a structure that the learned potential PET-MAD had chosen and relaxed. The free sheet's HSE06 band edges, with spin–orbit shifts from r²SCAN in VASP, are placed by the electrostatic potential at the sheet's innermost atoms. The values are the cells' weighted mean.", "check_against_measurements": {"summary": "Against published spectra of 18 monolayers on clean conductors (such as those of Bruix et al.), hole barriers were 0.20 eV off (root mean square, and 0.64 at worst), and the change from one channel to another 0.13 eV off, while three monolayer transistors' electron barriers (Xing et al. and Liu et al.) were 0.16 to 0.63 eV under the calculated ones. The change from one contact to another is much less sure: in those spectra it was 0.23 eV off, no better than predicting no change (0.20), and in devices, mostly of thicker flakes that were calculated as one sheet, it was 0.34 eV off against 0.42, a gain that rests on one laboratory's series, with only 5 of 14 large calculated changes measured at half their size or more. One more measured contact gave no result, as its relaxation didn't settle. A later comparison, with one spectrum each of MoSSe, WSSe, PtTe₂, phosphorene, arsenene and PbI₂ (such as that of Sakano et al.), was worse: their hole barriers were 0.38 eV off (0.73 for phosphorene), and a change of channel 0.41 eV, against 0.73 for predicting none. Beyond those, only the dichalcogenides of Mo and W, PtSe₂, InSe and GaSe were compared. The other properties, the metallic compounds and most of the other contacts weren't.", "properties": {"electron barrier": {"bar": "missed, with an error of 0.23 eV in a change of contact in spectra, against 0.20 for predicting no change, though it met the bar in devices and, over all the spectra, for a change of channel", "least_change_taken_as_resolved": "0.45 eV"}, "hole barrier": {"bar": "missed, with an error of 0.23 eV in a change of contact in spectra, against 0.20 for predicting no change, though it met the bar in devices and, over all the spectra, for a change of channel", "least_change_taken_as_resolved": "0.45 eV"}}, "failed": {"a barrier's change between two contacts, against spectra": "an error in a change of 0.23 eV, against a bar of 0.40 and 0.20 for predicting no change, though it beat that against devices"}}, "limits": "This is an ideal, clean and static contact to an undoped sheet, unlike a metal that is evaporated straight onto one. The free sheet's edges are moved rigidly, which leaves out the contact's screening of the gap and the mixing of their states. Barriers read from transistors can be far lower. Only pure Fe, Co and Ni have spin, and no charge density wave is looked for, though a contact's free top layer can relax into one. The sheet can shift one thin slab's work function by up to about 0.3 eV.", "definitions": "The electron barrier is the sheet's conduction edge less the Fermi level, and the hole barrier the Fermi level less its valence edge. The spacing is between the two facing planes of atoms. The work of separation parts the two without letting either relax.", "free_sheet": {"structure": "ZrSe₃ type", "lattice_A": [3.761, 5.448], "ionisation_energy_eV": 5.752, "electron_affinity_eV": 4.528}, "values": {"electron_barrier_eV": 0.402, "hole_barrier_eV": 0.822, "work_function_of_slab_underside_eV": 4.951, "vacuum_level_change_on_adding_sheet_eV": -0.008, "rigid_work_of_separation_J_per_m2": 0.341, "spacing_between_outer_planes_A": 3.149}, "cells": [{"contact_thickness": "2 layers", "contact_strains": [0.0409, 0.0052], "area_A2": 40.98, "weight": 1, "values": {"electron_barrier_eV": 0.402, "hole_barrier_eV": 0.822, "work_function_of_slab_underside_eV": 4.951, "vacuum_level_change_on_adding_sheet_eV": -0.008, "rigid_work_of_separation_J_per_m2": 0.341, "spacing_between_outer_planes_A": 3.149}, "largest_force_eV_per_A": 0.008, "structure_from_learned_potential": {"cell_A": [[3.761, 0.0, 0.0], [0.0, 10.897, 0.0], [0.0, 0.0, 38.157]], "symbols": ["Zr", "Zr", "Se", "Se", "Se", "Se", "Se", "Se", "Zr", "Zr", "Se", "Se", "Se", "Se", "Se", "Se", "Se", "Se", "Se", "Zr", "Zr", "Zr", "Si", "Si", "Si", "Si", "Si", "Si", "Zr", "Zr", "Zr", "Se", "Se", "Se", "Se", "Se", "Se", "Zr", "Zr", "Zr", "Si", "Si", "Si", "Si", "Si", "Si", "Zr", "Zr", "Zr", "Se", "Se", "Se"], "positions_A": [[1.883, 0.007, 29.486], [3.76, 2.727, 26.53], [1.888, 1.591, 24.824], [3.762, 1.17, 31.132], [1.875, 3.934, 24.946], [3.763, 4.274, 31.136], [1.883, 2.727, 28.505], [3.764, 5.458, 27.527], [1.883, 5.455, 29.513], [3.762, 8.188, 26.532], [1.888, 6.984, 24.937], [3.762, 6.62, 31.157], [1.875, 9.329, 24.839], [3.764, 9.724, 31.11], [1.883, 8.183, 28.506], [3.765, 10.906, 27.488], [-0.0, 7.259, 21.736], [-0.0, 3.635, 21.737], [-0.0, -0.002, 21.753], [1.882, 5.448, 20.672], [1.882, 1.814, 20.687], [1.882, 9.082, 20.686], [-0.001, 5.447, 18.548], [-0.001, 1.814, 18.554], [-0.001, 9.08, 18.553], [1.878, 7.266, 18.541], [1.878, 3.629, 18.541], [1.878, -0.001, 18.544], [0.0, 7.264, 16.404], [0.0, 3.632, 16.404], [0.0, 0.0, 16.404], [1.88, 5.448, 15.42], [1.88, 1.816, 15.42], [1.88, 9.08, 15.42], [0.0, 7.264, 13.36], [0.0, 3.632, 13.36], [0.0, 0.0, 13.36], [1.88, 5.448, 12.378], [1.88, 1.816, 12.378], [1.88, 9.08, 12.378], [0.0, 5.448, 10.228], [0.0, 1.816, 10.228], [0.0, 9.08, 10.228], [1.88, 7.264, 10.228], [1.88, 3.632, 10.228], [1.88, 0.0, 10.228], [0.0, 7.264, 8.088], [0.0, 3.632, 8.088], [0.0, 0.0, 8.088], [1.88, 5.448, 7.0], [1.88, 1.816, 7.0], [1.88, 9.08, 7.0]]}, "structure_after_dft": {"cell_A": [[3.761, 0.0, 0.0], [0.0, 10.897, 0.0], [0.0, 0.0, 38.157]], "symbols": ["Zr", "Zr", "Se", "Se", "Se", "Se", "Se", "Se", "Zr", "Zr", "Se", "Se", "Se", "Se", "Se", "Se", "Se", "Se", "Se", "Zr", "Zr", "Zr", "Si", "Si", "Si", "Si", "Si", "Si", "Zr", "Zr", "Zr", "Se", "Se", "Se", "Se", "Se", "Se", "Zr", "Zr", "Zr", "Si", "Si", "Si", "Si", "Si", "Si", "Zr", "Zr", "Zr", "Se", "Se", "Se"], "positions_A": [[1.881, 0.011, 29.442], [3.762, 2.728, 26.505], [1.881, 1.577, 24.828], [3.762, 1.186, 31.072], [1.881, 3.936, 24.928], [3.762, 4.285, 31.093], [1.881, 2.732, 28.49], [3.762, 5.459, 27.483], [1.881, 5.459, 29.462], [3.762, 8.191, 26.506], [1.881, 6.982, 24.93], [3.762, 6.634, 31.092], [1.881, 9.341, 24.829], [3.762, 9.734, 31.073], [1.881, 8.187, 28.49], [3.762, 10.908, 27.454], [-0.0, 7.264, 21.726], [-0.0, 3.632, 21.725], [-0.0, 0.0, 21.739], [1.88, 5.448, 20.658], [1.88, 1.813, 20.668], [1.88, 9.084, 20.668], [-0.0, 5.448, 18.544], [-0.0, 1.815, 18.548], [-0.0, 9.081, 18.548], [1.881, 7.266, 18.529], [1.881, 3.63, 18.529], [1.881, 0.0, 18.53], [0.0, 7.264, 16.388], [0.0, 3.632, 16.388], [0.0, 0.0, 16.388], [1.88, 5.448, 15.412], [1.88, 1.816, 15.412], [1.88, 9.08, 15.412], [0.0, 7.264, 13.378], [0.0, 3.632, 13.378], [0.0, 0.0, 13.378], [1.88, 5.448, 12.403], [1.88, 1.816, 12.403], [1.88, 9.08, 12.403], [0.0, 5.448, 10.253], [0.0, 1.816, 10.253], [0.0, 9.08, 10.253], [1.88, 7.264, 10.253], [1.88, 3.632, 10.253], [1.88, 0.0, 10.253], [0.0, 7.264, 8.129], [0.0, 3.632, 8.129], [0.0, 0.0, 8.129], [1.88, 5.448, 7.045], [1.88, 1.816, 7.045], [1.88, 9.08, 7.045]]}}], "run_times": ["starting structure from the learned potential PET-MAD (52 atoms): 38 s on 16 vCPUs (AMD EPYC).", "r²SCAN+rVV10 relaxation in our DFT code (52 atoms): 375 s on 16 vCPUs (AMD EPYC).", "r²SCAN+rVV10 single point in our DFT code (52 atoms): 185 s on 16 vCPUs (Intel Xeon).", "r²SCAN+rVV10 single points on the whole and its two parts in our DFT code (52 atoms): 119 s on 16 vCPUs (AMD EPYC)."]}